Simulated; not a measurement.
{"formula": "ScRhPt6", "space_group": "P4/mmm", "property": "magnetic moments under pressure", "method": {"name": "r²SCAN, from cells of slightly less and more volume with the shape and atoms relaxed, at 0 K", "program": "dft", "known_error": "In our tests of r²SCAN on three strongly magnetic metals, the net moment's fall with pressure was within 12% of the measured one in two of them, but three times too small in YFe₂, and in 29 crystals whose d ln m/d ln V was 1 or more, another meta-GGA found no magnetic order in half, and typically differed by a factor of two in the rest."}, "notes": ["The values leave out spin–orbit coupling.", "The remaining notes are on the crystal's structure and ground state.", "The magnetic orders were compared without spin–orbit coupling, which is strong on Rh, and can change which is lowest.", "r²SCAN can give a metal moments that are too large, or that the real one lacks, and can choose the wrong order."], "structure": {"cell": {"a": 5.564, "c": 3.988}, "sites": [["Sc", "1a", 0, 0, 0], ["Rh", "1c", 0.5, 0.5, 0], ["Pt", "2f", 0, 0.5, 0], ["Pt", "4k", 0.2529, 0.2529, 0.5]], "relaxed_in": "r²SCAN", "starting_structure": "a calculated one from the Alexandria database"}, "values": {"log_moment_slope_with_log_volume": 2.55, "hydrostatic_bulk_modulus_GPa": 234}, "ground_state": {"method": "r²SCAN", "program": "dft", "energy_above_hull_meV_per_atom": 47, "magnetic_order": "ferromagnetic"}, "notes_on_the_results": {"notes": ["With 2% less and more volume (steps of 0.02 in ln V), and the shape and atoms relaxed, in the same magnetic order, the pressure changes by +4.93 and −4.44 GPa, which is a bulk modulus of 234 GPa. Each 1% of volume changes a by 0.34% and c by 0.33%.", "The integral of the spin density's size, which is 0.32 μB per atom, changes by −4.88% when squeezed and by +5.30% when stretched, so d ln m/d ln V is 2.55. The net moment changes by −0.104 and +0.113 μB per formula unit."]}, "run_times": {"this_property": ["r²SCAN relaxation in a fixed cell, 7 runs (8 atoms, 700 k-points, spin-polarised): from 15 s (2 steps) to 32 s (3 steps) on 16 vCPUs (Intel Xeon), summing to 2.5 min."]}}